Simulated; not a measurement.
{"formula": "BaCu2Sb2", "space_group": "I4/mmm", "property": "Seebeck coefficient against doping and temperature", "of": {"carriers": "electrons"}, "method": {"name": "Boltzmann equation at a constant relaxation time, on HSE06's bands with spin–orbit coupling, as our own script fitted them to its levels and r²SCAN's", "program": "The DFT code and BoltzTraP2 26.3.1", "known_error": "In our tests on five undoped semimetals at 300 K, it had the wrong sign in two, and missed the measured coefficients by 8 to 79 μV/K, while it gave another, Fe₂VAl, a false gap of about 1 eV. In later tests with the DFT code on ScAs and WSi₂, whose bands overlap by over 1 eV, it had the right signs, and missed their small coefficients by up to 7 μV/K. Our only test on a doped crystal whose bands overlap by over 0.1 eV in r²SCAN was Cu₃SbSe₄, which is really a semiconductor, and there it missed measured coefficients by up to 370 μV/K."}, "notes": ["Each mass is that of one parabolic band with as many electrons and the same conductivity or Seebeck coefficient. Those are of the electrons alone, and count the undoped crystal's own among them.", "The values without an axis are for grains of all orientations side by side.", "While one sign of carrier conducts, the coefficient depends on how the relaxation time changes with energy, and not on its length. The second set of values has scattering in proportion to the density of states, which in doped crystals missed measurements by more, nearly always falling short, and sometimes had the wrong sign. Among undoped semimetals it had the measured sign in CoSi, NbP, NbAs, TaAs and ScAs, but on r²SCAN's bands not in Fe₂VAl.", "Doping only moves the Fermi level in the static crystal's bands, which is crude at 10²¹ per cm³. Phonon drag and polarons are left out, and whether the crystal can be so doped or so heated isn't calculated."], "caution": "Some of these results are doubtful; see the notes after them.", "structure": {"cell": {"a": 4.67, "c": 32.666}, "sites": [["Ba", "2a", 0, 0, 0], ["Ba", "4e", 0, 0, 0.3349], ["Cu", "4e", 0, 0, 0.2074], ["Cu", "8g", 0, 0.5, 0.0843], ["Sb", "4d", 0, 0.5, 0.25], ["Sb", "4e", 0, 0, 0.1259], ["Sb", "4e", 0, 0, 0.4549]], "relaxed_in": "r²SCAN", "starting_structure": "a calculated one from the Materials Cloud three-dimensional crystals database, as copied in the data set Massive Atomic Diversity"}, "values": {"seebeck_coefficient_microvolt_per_K": null}, "ground_state": {"method": "r²SCAN", "program": "dft", "energy_above_hull_meV_per_atom": 9, "magnetic_order": "none"}, "notes_on_the_results": {"notes": ["The fit to HSE06's levels misses by more than our check allows. The interpolation misses further points by about 14 meV, which is more than our check allows. So the figures are only a guide, and aren't counted as this crystal's values.", "The bands are r²SCAN's, corrected by a fit to HSE06's own levels at 60 k-points. Near the edges the fit misses a point that is left out of it by about 63 meV, on average.", "The bands have an overlap of 1.01 eV, against an overlap of 0.86 eV in r²SCAN with spin–orbit coupling. A narrow gap or an overlap can change much with the method, and these results with it.", "Within 0.3 eV of their bottom, the conduction bands have minima at a point near k = (0.21, 0.2, 0.99) (4 valleys), at a point near k = (0.49, 0.02, 0.96) (4 valleys, 0.02 eV higher), at a point near k = (0.37, 0.11, 1) (8 valleys, 0.04 eV higher) and at a point near k = (0.48, 0, 1) (4 valleys, 0.14 eV higher). Here k is in the reciprocal axes of the conventional cell. Near the valence band's top the fit misses one of HSE06's own levels by 136 meV. Near the conduction band's bottom the fit misses one of HSE06's own levels by 27 meV, so a valley there may be only the fit's, and the electrons' masses and coefficients may be well off. Valleys with a barrier of under 15 meV between them count as one.", "BoltzTraP2 interpolated the bands from 618 k-points that symmetry leaves distinct, and misses further points in and around the overlap by about 14 meV.", "If the real crystal has a gap, even HSE06 may leave it too narrow or closed, since the structure was relaxed without one, which can move the bonds that set it.", "The undoped crystal's own electrons and holes change the coefficient by 10 μV/K or more up to 10²⁰ per cm³ at 300 K, up to 10²¹ at 600 K and up to 10²¹ at 900 K, and the second set's often at heavier doping and lower temperature too. Those values hang on the overlap, and on giving electrons and holes the same relaxation time.", "The undoped values hang on the overlap, and the coefficient above all on the assumption that electrons and holes have the same relaxation time.", "The highest power factor is sought among the dopings of 10¹⁷ to 10²¹ per cm³ that give the coefficient the carriers' own sign, and leave the Fermi level within 0.5 eV of the overlap. At 900 K it is still rising at one of those limits. At 300, 600 and 900 K its coefficient is under 100 μV/K in size, so the carriers' own conduction of heat would leave a poor thermoelectric.", "The remaining notes are on the crystal's structure and ground state.", "The crystal lies 9 meV per atom above another structure of this formula, one built by analogy with a form of BaNi₂As₂, in space group C2/m.", "Another structure of this formula, one from the Materials Project in space group P4/nmm, lies 6 meV per atom below the crystal."]}, "run_times": {"this_property": ["r²SCAN+SOC single point with band energies, 15 runs (15 atoms, 243 k-points): from 43 s (bands at 63 k-points) to 2.6 min (bands at 65 k-points) on 16 vCPUs, summing to 23 min.", "Gaussian-process model of a hybrid's correction to the bands, 5 runs: 1 to 2 s each on 4 vCPUs (AMD EPYC), summing to 7 s.", "HSE06+SOC single point with band energies, 9 runs (15 atoms, 25 k-points, bands at 6 k-points, light settings): 4.1 to 8.4 min each on 16 vCPUs (Intel Xeon), summing to 52 min.", "BoltzTraP2, band interpolation and Boltzmann transport (15 atoms, 13 bands, 618 irreducible k-points): 11 s on 4 vCPUs (AMD EPYC).", "BoltzTraP2, band interpolation and search for valleys (15 atoms, 13 bands, 618 irreducible k-points): 7 s on 4 vCPUs (AMD EPYC).", "Together these used 20 vCPU-hours."]}}